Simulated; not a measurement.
{"formula": "SrMoO4", "space_group": "I4_1/a", "property": "sound speeds, the Debye temperature, and rough estimates of the thermal conductivity", "method": {"name": "Christoffel's equation for sound, starting from the crystal as relaxed in LDA", "program": "dft", "run_in": "LDA", "by_quantity": ["Debye temperature, longitudinal speed of sound, transverse speed of sound: LDA, from the elastic constants"], "in_general": "The elastic constants, from strained cells in the ground state's own method, give the speeds and the Debye temperature. Cahill's model gives the conductivity of a glass, and Slack's formula a rough one for the crystal, with no scattering calculated and the anharmonicity guessed from Poisson's ratio. In our test on 51 measured crystals, with r²SCAN's elastic constants, Slack's was typically off by a factor of 2.6, either way. The ground state's own program gives the stresses. Our own scripts fit the elastic constants to them, and apply the published formulas."}, "values": {"longitudinal_sound_speed_of_a_polycrystal_in_km/s": 5.11, "shear_sound_speed_of_a_polycrystal_in_km/s": 2.69, "Debye_mean_of_the_sound_speeds_in_km/s": 2.98, "highest_sound_speed_in_any_direction_in_km/s": 5.76, "lowest_sound_speed_in_any_direction_in_km/s": 2.01, "acoustic_impedance_of_a_polycrystal_in_MRayl": 25.5, "Debye_temperature_from_the_elastic_constants_in_K": 371, "least_lattice_thermal_conductivity_at_300_K_by_Cahill's_model_in_W/(m_K)": 0.91, "lattice_thermal_conductivity_at_300_K_by_Slack's_formula_in_W/(m_K)": 2.9}, "structure": {"origin_choice": 2, "cell": {"a": 5.316, "c": 11.643}, "sites": [["Sr", "4a", 0, 0.25, 0.125], ["Mo", "4b", 0, 0.25, 0.625], ["O", "16f", 0.1458, 0.0142, 0.7088]], "relaxed_in": "LDA", "starting_structure": "a measured one from the Crystallography Open Database"}, "notes_on_the_results": {"notes": ["Sound, from the elastic constants by the DFT code's LDA: in a polycrystal 5.11 km/s lengthwise and 2.69 in shear, from a bulk modulus of 82.5 GPa, a shear modulus of 36.1 GPa and a density of 5.00 g/cm³. Its acoustic impedance is 25.5 MRayl.", "The three waves' speeds in km/s are 5.27, 3.07 and 2.69 along a; 4.82, 2.69 and 2.69 along c. Over all directions they range from 2.01 to 5.76.", "Debye temperature: 371 K, from a mean speed of 2.98 km/s, which is over the single crystal's directions and weights the slowest waves most.", "Cahill's model gives 0.91 W/(m K) at 300 K for the conductivity that its lattice would have as a glass, which is roughly the least that it could have.", "Slack's formula gives 2.9 W/(m K) at 300 K, for 12 atoms in the primitive cell and a Grüneisen parameter of 1.83, which is only guessed from Poisson's ratio, 0.31. No scattering of phonons was calculated."]}, "run_times": {"this_calculation": ["LDA relaxation in a fixed cell for the elastic constants, 4 runs (12 atoms, 128 k-points): from 5 s (4 steps) to 40 s (6 steps) on 16 vCPUs, summing to 94 s.", "LDA relaxation in a fixed cell for the elastic constants (12 atoms, 128 k-points, 1 step): 3 s on 4 vCPUs (Intel Xeon).", "Together these used 25 vCPU-minutes."]}}